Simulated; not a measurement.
{"formula": "Sr2MgAg4Zn3", "space_group": "P-4m2", "property": "orbital make-up of the electronic states", "method": {"name": "r²SCAN, with Löwdin's projections of the states", "program": "our DFT code", "known_error": "In our tests on 61 crystals, our DFT code and VASP agreed within 0.05 eV on a centre and 1 point on a share nine times in ten, but another choice of orbitals often changes a share by 10 to 60% of itself, and typically moves a centre by 0.1 eV, or by 0.3 for an early metal's d and 0.7 for a metal's p."}, "notes": ["Our DFT code projects the states on free atoms' orbitals, made orthogonal by Löwdin's method, and our own script averages over energy, so counts and shares are approximate.", "A shell's centre is the mean energy of the middle 80% of its filled states, over all its element's atoms, and its marks are the means around their 10% and 90% points. Its count includes its share of the bonds, so a formally empty shell has one too.", "In our tests against measurement (in arXiv:1505.05245 and arXiv:2007.11150), r²SCAN put the d states of Zn and Cd 1.6 to 3.2 eV too high.", "Energies are from the Fermi level, and states are counted down to −12 eV, or −17 for Zn 3d. A shell may have gaps between its marks, so its centre is a mean and needn't be a level. Weight in a distant band can pull a mark far out, and the centre too.", "Densities of states are of both spins, and are converged to about 5%, except beside narrow peaks and in dips. Those at the Fermi level are averaged over about 0.1 eV, so beside a steep edge they take in its tail.", "The empty d shell of Sr is projected on for the shares, and not for the counts.", "The d shell of Sr is wide enough to take in part of the neighbours' states, so its weight at the Fermi level can be too high."], "caution": "Some of these results are doubtful; see the notes after them.", "structure": {"cell": {"a": 4.435, "c": 11.358}, "sites": [["Sr", "2g", 0, 0.5, 0.2606], ["Mg", "1a", 0, 0, 0], ["Ag", "1c", 0.5, 0.5, 0.5], ["Ag", "1d", 0, 0, 0.5], ["Ag", "2g", 0, 0.5, 0.8573], ["Zn", "1b", 0.5, 0.5, 0], ["Zn", "2g", 0, 0.5, 0.6261]], "relaxed_in": "r²SCAN", "starting_structure": "a calculated one from the Alexandria database"}, "values": {"filled_shells": {"Ag 4d": {"electrons_per_atom": 9.9, "centre_eV": -5.16, "lower_mark_eV": -6.0, "upper_mark_eV": -4.5}, "Zn 3d": {"electrons_per_atom": 10.0, "centre_eV": -7.47, "lower_mark_eV": -7.6, "upper_mark_eV": -7.0}}, "states_at_the_fermi_level_per_eV_per_atom": 0.44, "mean_states_per_eV_per_atom_in_ranges_from_the_fermi_level": {"−1.5 to 0 eV": 0.34, "−0.3 to 0 eV": 0.4, "0 to 0.3 eV": 0.52, "0 to 1.5 eV": 0.5}, "shares_at_the_fermi_level_percent": {"Sr 4d": 32, "Ag 4d": 3, "the rest": 65}, "states_at_the_fermi_level_per_eV_per_atom_of_its_element": {"Sr 4d": 0.71, "Ag 4d": 0.033, "Zn 3d": 0.005}}, "ground_state": {"method": "r²SCAN", "program": "our DFT code", "energy_above_hull_meV_per_atom": 51, "magnetic_order": "none"}, "notes_on_the_results": {"notes": ["Within 1.5 eV of the Fermi level the density of states, per eV and atom and averaged over about 0.1 eV, is highest (0.54) at +0.45 eV. Within 1.5 eV of the Fermi level it is lowest (0.22) at −1.25 eV.", "The rest of the states lies in shells that aren't named, such as most elements' outer s, or in no orbital, as between the atoms. At the Fermi level it is so large that the named shells are a poor description. Most metals' empty p shells aren't projected on, so their neighbours' counts and shares take in part of that weight."]}, "run_times": {"this_property": ["Our DFT code, r²SCAN single point with density of states, 2 runs (10 atoms, 192 k-points, 1,350-point k-mesh for the density of states): 33 to 37 s each on 16 vCPUs (AMD EPYC).", "Of these, the runs added for the analysis of the shells (methods run: r²SCAN) used 8.8 vCPU-minutes.", "Of these, the runs added for the analysis of the Fermi level (methods run: r²SCAN) used 9.9 vCPU-minutes.", "A calculation may also rest on runs that weren't added for it."]}}